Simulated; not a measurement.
{"formula": "Ba2MnPd4As3", "space_group": "P-4m2", "property": "plasma frequency and Fermi velocity", "method": {"name": "r²SCAN", "program": "The DFT code and BoltzTraP2 26.3.1", "known_error": "In our tests on 28 metals, its plasma frequencies missed the measured ones by 13% in the median and were mostly too high, most of all in the magnets Fe and FeSn, at 1.7 and 2.6 times the measured."}, "notes": ["BoltzTraP2 interpolated the bands from 2310 irreducible k-points. The sums over the Fermi surface are at 300 K, without spin–orbit coupling. The plasma frequency is Drude's, unscreened. All electrons are taken to have one mean free path λ, which isn't calculated. Correlations that make electrons heavier are left out.", "These are the figures of the magnetic order that is given, and can change much with that order.", "The remaining notes are on the crystal's structure and ground state.", "r²SCAN can give a metal moments that are too large, or that the real one lacks, and can choose the wrong order."], "structure": {"cell": {"a": 4.492, "c": 10.441}, "sites": [["Ba", "2g", 0, 0.5, 0.2552], ["Mn", "1a", 0, 0, 0], ["Pd", "1c", 0.5, 0.5, 0.5], ["Pd", "1d", 0, 0, 0.5], ["Pd", "2g", 0, 0.5, 0.8763], ["As", "1b", 0.5, 0.5, 0], ["As", "2g", 0, 0.5, 0.6241]], "relaxed_in": "r²SCAN", "starting_structure": "a calculated one from the Alexandria database"}, "values": {"plasma_frequency_eV": 2.84, "rms_fermi_velocity_1e5_m_per_s": 3.52, "resistivity_times_mean_free_path_1e-16_ohm_m2": 23.9, "lowest_plasma_frequency_eV": 1.88, "highest_plasma_frequency_eV": 3.21, "resistivity_times_mean_free_path_along_best_axis_1e-16_ohm_m2": 18.6, "resistivity_times_mean_free_path_along_worst_axis_1e-16_ohm_m2": 56.3}, "ground_state": {"method": "r²SCAN", "program": "dft", "energy_above_hull_meV_per_atom": 92, "magnetic_order": "antiferromagnetic"}, "notes_on_the_results": {"notes": ["The plasma frequency is 3.21 eV in the ab plane and 1.88 along c, with a root mean square of 2.84. On their own k-mesh, these sums have 0.52 states per eV and atom at the Fermi level.", "The resistivity times λ is 18.6 × 10⁻¹⁶ Ω m² in the ab plane and 56.3 along c, with a harmonic mean of 23.9."]}, "run_times": {"this_property": ["r²SCAN single point with band energies, 19 runs (20 atoms, 243 k-points, spin-polarised): from 88 s (bands at 30 k-points) to 10 min (bands at 320 k-points) on 16 vCPUs, summing to 1.8 h.", "BoltzTraP2, band interpolation and Boltzmann transport, 6 runs (20 atoms, 16 bands): from 3 s (30 irreducible k-points) to 41 s (2,310 irreducible k-points) on 4 vCPUs (Intel Xeon), summing to 66 s.", "Together these used 30 vCPU-hours."]}}